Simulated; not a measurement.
{"formula": "Ba", "space_group": "Im-3m", "property": "relaxed structure and ground state", "method": {"name": "rev-vdW-DF2", "program": "VASP 6.6.1", "in_general": "The crystal is relaxed with density functional theory in VASP, a plane-wave PAW code, using rev-vdW-DF2, a nonlocal van der Waals functional, with spin. DFT starts from a learned potential's guess (PET-MAD or PET-OMat) where that lies near the starting structure, and from the starting structure too where the guess goes far. A few collinear magnetic orders are tried wherever a moment survives, and the relaxation keeps the starting symmetry unless such an order lowers it. All this is at 0 K, for perfectly ordered crystals, without zero-point energy, spin–orbit coupling or a Hubbard U. VASP gives the energies, forces and stresses, and our own optimiser moves the atoms and the cell, with the stress corrected for the finite cutoff."}, "structure": {"cell": {"a": 4.911}, "sites": [["Ba", "2a", 0, 0, 0]], "relaxed_in": "rev-vdW-DF2", "starting_structure": "a measured one from the Crystallography Open Database", "before_relaxation": {"space_group": "Im-3m", "cell": {"a": 5.025}, "sites": [["Ba", "2a", 0, 0, 0]]}}, "values": {"volume_Å3_per_atom": 59.22, "density_g_per_cm3": 3.85, "formation_energy_eV_per_atom": 0.0, "band_gap_eV": 0.0, "magnetic_order": "none"}, "measured": ["Measured at 300 K: a = 5.025 Å (Wyckoff, Crystal Structures, volume 1, 1963; COD 9008529). The relaxed volume is 6.7% smaller."], "notes_on_the_results": {"notes": ["Relaxed Ba: space group Im-3m, 1 atom in the primitive cell, 59.22 Å³ per atom, 3.85 g/cm³", "Neighbours: Ba has 14 Ba (8 at 4.25 and 6 at 4.91 Å).", "Formation energy: 0.000 eV per atom, from bcc Ba (space group Im-3m).", "Magnetism: no moments survive from a start with parallel spins.", "Band gap (rev-vdW-DF2): none, so it is a metal. The density of states at the Fermi level, averaged over about 0.1 eV, is 1.23 per eV per atom."]}, "run_times": {"this_calculation": ["VASP, rev-vdW-DF2 single point (1 atom, 5×5×5 k-mesh, spin-polarised, light settings): 18 s on 16 vCPUs (AMD EPYC).", "The learned potential PET-OMat, finite-difference Hessian to precondition DFT's relaxation, 2 runs (1 atom): 9 s each on 4 vCPUs (AMD EPYC).", "VASP, rev-vdW-DF2 relaxation, 2 runs (1 atom): 38 s (9×9×9 k-mesh, 4 steps) and 38 s (13×13×13 k-mesh, 3 steps) on 16 vCPUs (Intel Xeon).", "VASP, rev-vdW-DF2 single point with band energies (1 atom, 9×9×9 k-mesh, bands at 96 k-points): 25 s on 16 vCPUs (AMD EPYC).", "Together these used 33 vCPU-minutes."]}}